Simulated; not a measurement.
{"series": "Core levels of the products of the adsorption of the monoaminosilanes on bare Ru(0001)", "what_changes": "the amino group", "about": "These values are gathered from the members' own records, and the series may have further members that aren't given here. A pair of members is compared in the methods that have both. The methods disagree on it if two put it in opposite orders, each by more than any stated margin, and it's otherwise too close to tell if one is within that margin. Signs are counted likewise. A percentage is null where the mean size is within the margin. Agreement between methods doesn't show that they're right.", "quantities": [{"quantity": "Si 2p3/2 binding energy from the Fermi level, in eV", "methods_and_checks": ["Plane-wave PAW DFT in VASP 6.6.1, as the difference of total energies with and without a core hole, corrected on a surface for the hole's periodic images. Each functional takes the same structure, which r²SCAN+rVV10 in our DFT code relaxed, mostly from a learned potential's proposal. Each element's binding energies are tied to one measured line, so the functionals' agreement on their size shows little, and it's their changes between members that test them. The runs have a frozen core, and on our test molecules r²SCAN's 2p shifts of Al, Si, P and S were on average 6 to 7% larger than all-electron PySCF's, by up to 0.6 eV, and some metals' were off by as large a share or more. A small shift whose initial- and final-state parts nearly cancel can be off by a larger one. A member with unlike atoms of an element gives the sort that its note names. Unless the quantity names an element, that atom can be of another element from one member to the next, as the one that binds comes first. Outside metals each face has its own zero, its vacuum level, so a change of binding energy between faces includes that of their potentials, and spectra wouldn't show it as it stands. Members can differ in their site and coverage, and their own records have the known errors."], "members": [{"member": "SiH3(NMe2)", "note": "2p3/2 of Si in C2H6NSi, bonded to N, and to 3 Ru of the surface; its sort is unchecked against measurements", "r²SCAN": 99.54, "RPBE": 99.58, "PBEsol": 99.65}, {"member": "SiH3(NEt2)", "note": "2p3/2 of Si in C4H10NSi, bonded to H and N, and to 3 Ru of the surface; its sort is unchecked against measurements", "r²SCAN": 99.3, "RPBE": 99.36, "PBEsol": 99.42}, {"member": "SiH3(NiPr2)", "note": "2p3/2 of Si in C6H14NSi, bonded to N, and to 3 Ru of the surface; its sort is unchecked against measurements", "r²SCAN": 99.12, "RPBE": 99.18, "PBEsol": 99.28}, {"member": "SiH3(NSi2H6)", "note": "2p3/2 of Si in H6NSi3, bonded to 2 H and N, and to 2 Ru of the surface; its sort is unchecked against measurements", "r²SCAN": 99.96, "RPBE": 99.98, "PBEsol": 100.01}], "agreement": {"margin": 0.1, "all methods": {"on_each_member's_sign": {"agree": 4, "disagree": 0}, "on_each_pair's_order": {"agree": 6, "disagree": 0}}, "RPBE against r²SCAN": {"on_each_member's_sign": {"agree": 4, "disagree": 0}, "on_each_pair's_order": {"agree": 6, "disagree": 0}, "mean_difference": 0.045, "mean_absolute_difference_as_percent_of_the_mean_size": 0.0, "mean_absolute_difference_in_changes_between_members_as_percent_of_their_mean_size": 5.1}, "PBEsol against r²SCAN": {"on_each_member's_sign": {"agree": 4, "disagree": 0}, "on_each_pair's_order": {"agree": 6, "disagree": 0}, "mean_difference": 0.11, "mean_absolute_difference_as_percent_of_the_mean_size": 0.1, "mean_absolute_difference_in_changes_between_members_as_percent_of_their_mean_size": 12.3}}}, {"quantity": "shift of the named atom's line from the free molecule's, in eV", "methods_and_checks": ["Plane-wave PAW DFT in VASP 6.6.1, as the difference of total energies with and without a core hole, corrected on a surface for the hole's periodic images. Each functional takes the same structure, which r²SCAN+rVV10 in our DFT code relaxed, mostly from a learned potential's proposal. Each element's binding energies are tied to one measured line, so the functionals' agreement on their size shows little, and it's their changes between members that test them. The runs have a frozen core, and on our test molecules r²SCAN's 2p shifts of Al, Si, P and S were on average 6 to 7% larger than all-electron PySCF's, by up to 0.6 eV, and some metals' were off by as large a share or more. A small shift whose initial- and final-state parts nearly cancel can be off by a larger one. A member with unlike atoms of an element gives the sort that its note names. Unless the quantity names an element, that atom can be of another element from one member to the next, as the one that binds comes first. Outside metals each face has its own zero, its vacuum level, so a change of binding energy between faces includes that of their potentials, and spectra wouldn't show it as it stands. Members can differ in their site and coverage, and their own records have the known errors."], "members": [{"member": "SiH3(NMe2)", "note": "2p3/2 of Si in C2H6NSi, bonded to N, and to 3 Ru of the surface; counted from free SiH3(NMe2)'s Si bonded to 3 H and N; its sort is unchecked against measurements", "r²SCAN": -2.12, "RPBE": -2.21, "PBEsol": -1.86}, {"member": "SiH3(NEt2)", "note": "2p3/2 of Si in C4H10NSi, bonded to H and N, and to 3 Ru of the surface; counted from free SiH3(NEt2)'s Si bonded to 3 H and N; its sort is unchecked against measurements", "r²SCAN": -2.2, "RPBE": -2.26, "PBEsol": -1.92}, {"member": "SiH3(NiPr2)", "note": "2p3/2 of Si in C6H14NSi, bonded to N, and to 3 Ru of the surface; counted from free SiH3(NiPr2)'s Si bonded to 3 H and N; its sort is unchecked against measurements", "r²SCAN": -2.24, "RPBE": -2.3, "PBEsol": -1.93}, {"member": "SiH3(NSi2H6)", "note": "2p3/2 of Si in H6NSi3, bonded to 2 H and N, and to 2 Ru of the surface; counted from free SiH3(NSi2H6)'s Si bonded to 3 H and N; its sort is unchecked against measurements", "r²SCAN": -2.15, "RPBE": -2.23, "PBEsol": -1.92}], "agreement": {"margin": 0.1, "all methods": {"on_each_member's_sign": {"agree": 4, "disagree": 0}, "on_each_pair's_order": {"agree": 0, "disagree": 0, "too_close_to_tell": 6}}, "RPBE against r²SCAN": {"on_each_member's_sign": {"agree": 4, "disagree": 0}, "on_each_pair's_order": {"agree": 0, "disagree": 0, "too_close_to_tell": 6}, "mean_difference": -0.0725, "mean_absolute_difference_as_percent_of_the_mean_size": 3.3, "mean_absolute_difference_in_changes_between_members_as_percent_of_their_mean_size": null}, "PBEsol against r²SCAN": {"on_each_member's_sign": {"agree": 4, "disagree": 0}, "on_each_pair's_order": {"agree": 0, "disagree": 0, "too_close_to_tell": 6}, "mean_difference": 0.27, "mean_absolute_difference_as_percent_of_the_mean_size": 12.4, "mean_absolute_difference_in_changes_between_members_as_percent_of_their_mean_size": null}}}, {"quantity": "N 1s binding energy from the Fermi level, in eV", "methods_and_checks": ["Plane-wave PAW DFT in VASP 6.6.1, as the difference of total energies with and without a core hole, corrected on a surface for the hole's periodic images. Each functional takes the same structure, which r²SCAN+rVV10 in our DFT code relaxed, mostly from a learned potential's proposal. Each element's binding energies are tied to one measured line, so the functionals' agreement on their size shows little, and it's their changes between members that test them. The runs have a frozen core, and on our test molecules r²SCAN's 2p shifts of Al, Si, P and S were on average 6 to 7% larger than all-electron PySCF's, by up to 0.6 eV, and some metals' were off by as large a share or more. A small shift whose initial- and final-state parts nearly cancel can be off by a larger one. A member with unlike atoms of an element gives the sort that its note names. Unless the quantity names an element, that atom can be of another element from one member to the next, as the one that binds comes first. Outside metals each face has its own zero, its vacuum level, so a change of binding energy between faces includes that of their potentials, and spectra wouldn't show it as it stands. Members can differ in their site and coverage, and their own records have the known errors."], "members": [{"member": "SiH3(NMe2)", "note": "1s of N in C2H6NSi, bonded to 2 C and Si; its sort is unchecked against measurements", "r²SCAN": 398.38, "RPBE": 398.43, "PBEsol": 398.52}, {"member": "SiH3(NEt2)", "note": "1s of N in C4H10NSi, bonded to 2 C and Si, and to Ru of the surface; its sort is unchecked against measurements", "r²SCAN": 398.5, "RPBE": 398.56, "PBEsol": 398.7}, {"member": "SiH3(NiPr2)", "note": "1s of N in C6H14NSi, bonded to 2 C and Si; its sort is unchecked against measurements", "r²SCAN": 397.78, "RPBE": 397.85, "PBEsol": 397.94}, {"member": "SiH3(NSi2H6)", "note": "1s of N in H6NSi3, bonded to 3 Si, and to Ru of the surface; its sort is unchecked against measurements", "r²SCAN": 397.22, "RPBE": 397.28, "PBEsol": 397.46}], "agreement": {"margin": 0.1, "all methods": {"on_each_member's_sign": {"agree": 4, "disagree": 0}, "on_each_pair's_order": {"agree": 6, "disagree": 0}}, "RPBE against r²SCAN": {"on_each_member's_sign": {"agree": 4, "disagree": 0}, "on_each_pair's_order": {"agree": 6, "disagree": 0}, "mean_difference": 0.06, "mean_absolute_difference_as_percent_of_the_mean_size": 0.0, "mean_absolute_difference_in_changes_between_members_as_percent_of_their_mean_size": 1.4}, "PBEsol against r²SCAN": {"on_each_member's_sign": {"agree": 4, "disagree": 0}, "on_each_pair's_order": {"agree": 6, "disagree": 0}, "mean_difference": 0.185, "mean_absolute_difference_as_percent_of_the_mean_size": 0.0, "mean_absolute_difference_in_changes_between_members_as_percent_of_their_mean_size": 7.7}}}, {"quantity": "C 1s binding energy from the Fermi level, in eV", "methods_and_checks": ["Plane-wave PAW DFT in VASP 6.6.1, as the difference of total energies with and without a core hole, corrected on a surface for the hole's periodic images. Each functional takes the same structure, which r²SCAN+rVV10 in our DFT code relaxed, mostly from a learned potential's proposal. Each element's binding energies are tied to one measured line, so the functionals' agreement on their size shows little, and it's their changes between members that test them. The runs have a frozen core, and on our test molecules r²SCAN's 2p shifts of Al, Si, P and S were on average 6 to 7% larger than all-electron PySCF's, by up to 0.6 eV, and some metals' were off by as large a share or more. A small shift whose initial- and final-state parts nearly cancel can be off by a larger one. A member with unlike atoms of an element gives the sort that its note names. Unless the quantity names an element, that atom can be of another element from one member to the next, as the one that binds comes first. Outside metals each face has its own zero, its vacuum level, so a change of binding energy between faces includes that of their potentials, and spectra wouldn't show it as it stands. Members can differ in their site and coverage, and their own records have the known errors."], "members": [{"member": "SiH3(NMe2)", "note": "1s of C in C2H6NSi, bonded to 3 H and N; its own record has a doubt; its sort is unchecked against measurements. With a hole in every cell the work function is under 2 eV, so the species probably draws too many electrons.", "r²SCAN": 285.79, "RPBE": 285.82, "PBEsol": 285.71}, {"member": "SiH3(NEt2)", "note": "1s of C in C4H10NSi, bonded to 2 H and C, and to 2 Ru of the surface; its sort is unchecked against measurements", "r²SCAN": 283.98, "RPBE": 284.05, "PBEsol": 284.15}, {"member": "SiH3(NiPr2)", "note": "1s of C in C6H14NSi, bonded to H, N and 2 C; its own record has a doubt; its sort is unchecked against measurements. With a hole in every cell the work function is under 2 eV, so the species probably draws too many electrons.", "r²SCAN": 285.82, "RPBE": 285.86, "PBEsol": 285.83}], "agreement": {"margin": 0.1, "all methods": {"on_each_member's_sign": {"agree": 3, "disagree": 0}, "on_each_pair's_order": {"agree": 2, "disagree": 0, "too_close_to_tell": 1}}, "RPBE against r²SCAN": {"on_each_member's_sign": {"agree": 3, "disagree": 0}, "on_each_pair's_order": {"agree": 2, "disagree": 0, "too_close_to_tell": 1}, "mean_difference": 0.0467, "mean_absolute_difference_as_percent_of_the_mean_size": 0.0, "mean_absolute_difference_in_changes_between_members_as_percent_of_their_mean_size": 2.2}, "PBEsol against r²SCAN": {"on_each_member's_sign": {"agree": 3, "disagree": 0}, "on_each_pair's_order": {"agree": 2, "disagree": 0, "too_close_to_tell": 1}, "mean_difference": 0.0333, "mean_absolute_difference_as_percent_of_the_mean_size": 0.0, "mean_absolute_difference_in_changes_between_members_as_percent_of_their_mean_size": 13.6}}}, {"quantity": "shift from the substrate's own line, of a surface atom that the species has changed, in eV", "methods_and_checks": ["Plane-wave PAW DFT in VASP 6.6.1, as the difference of total energies with and without a core hole, corrected on a surface for the hole's periodic images. Each functional takes the same structure, which r²SCAN+rVV10 in our DFT code relaxed, mostly from a learned potential's proposal. Each element's binding energies are tied to one measured line, so the functionals' agreement on their size shows little, and it's their changes between members that test them. The runs have a frozen core, and on our test molecules r²SCAN's 2p shifts of Al, Si, P and S were on average 6 to 7% larger than all-electron PySCF's, by up to 0.6 eV, and some metals' were off by as large a share or more. A small shift whose initial- and final-state parts nearly cancel can be off by a larger one. A member with unlike atoms of an element gives the sort that its note names. Unless the quantity names an element, that atom can be of another element from one member to the next, as the one that binds comes first. Outside metals each face has its own zero, its vacuum level, so a change of binding energy between faces includes that of their potentials, and spectra wouldn't show it as it stands. Members can differ in their site and coverage, and their own records have the known errors."], "members": [{"member": "SiH3(NMe2)", "note": "3d5/2 of surface Ru bonded to H and 9 Ru, and to Si of the species; its sort is unchecked against measurements", "r²SCAN": -0.38, "RPBE": -0.37, "PBEsol": -0.38}, {"member": "SiH3(NEt2)", "note": "3d5/2 of surface Ru bonded to H and 9 Ru, and to C of the species; its sort is unchecked against measurements", "r²SCAN": -0.19, "RPBE": -0.18, "PBEsol": -0.17}, {"member": "SiH3(NiPr2)", "note": "3d5/2 of surface Ru bonded to H and 9 Ru, and to Si of the species; its sort is unchecked against measurements", "r²SCAN": -0.37, "RPBE": -0.36, "PBEsol": -0.37}, {"member": "SiH3(NSi2H6)", "note": "3d5/2 of surface Ru bonded to 9 Ru, and to N and Si of the species; its sort is unchecked against measurements", "r²SCAN": -0.07, "RPBE": -0.06, "PBEsol": -0.07}], "agreement": {"margin": 0.1, "all methods": {"on_each_member's_sign": {"agree": 3, "disagree": 0, "too_close_to_tell": 1}, "on_each_pair's_order": {"agree": 4, "disagree": 0, "too_close_to_tell": 2}}, "RPBE against r²SCAN": {"on_each_member's_sign": {"agree": 3, "disagree": 0, "too_close_to_tell": 1}, "on_each_pair's_order": {"agree": 5, "disagree": 0, "too_close_to_tell": 1}, "mean_difference": 0.01, "mean_absolute_difference_as_percent_of_the_mean_size": 4.0, "mean_absolute_difference_in_changes_between_members_as_percent_of_their_mean_size": 0.0}, "PBEsol against r²SCAN": {"on_each_member's_sign": {"agree": 3, "disagree": 0, "too_close_to_tell": 1}, "on_each_pair's_order": {"agree": 4, "disagree": 0, "too_close_to_tell": 2}, "mean_difference": 0.005, "mean_absolute_difference_as_percent_of_the_mean_size": 2.0, "mean_absolute_difference_in_changes_between_members_as_percent_of_their_mean_size": 5.4}}}]}